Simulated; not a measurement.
{"material": "amorphous SiO₂/largely crystalline HfO₂ with an oxide layer of 75% Ac and 25% Pb", "family": "dipole layers between amorphous silica and largely crystalline hafnia", "design": {"dopant": "Pb", "codopant": "Ac", "share": 75}, "added_cations_1e14_per_cm2": {"Ac": 5.44, "Pb": 1.81}, "method": "Learned potentials made this structure. NEP89 quenched the two films, and PET-MAD relaxed them, and then, with every mass set to 25 u, melted the middle of the stack at 5000 K, held it at 3200 K for 4.5 ps, cooled it to 1400 K in 9 ps and then to 100 K, and relaxed it. r²SCAN at 500 eV (PAW, Γ point, dipole correction) then relaxed it for up to 12 steps, towards 0.12 eV/Å. Atoms tagged 0 stayed where the potentials put them, and those tagged 2 moved as one body. The undoped stacks' and crystalline oxides' values were calculated beforehand in the DFT code, with the same PAW files. A threshold shift is the vacuum step of a blank, which is the same stack with a layer of HfO₂, less this stack's.", "check_against_measurements": "This method missed its check: for six elements, differences between mean shifts were 0.32 V off, where 0.25 was allowed and predicting no change gives 0.44. That supports a large change's direction, and not its size. The other quantities are unchecked. No measured shift was compared for Ac. No measured shift was compared for Pb.", "limits": "There is no silicon channel, gate metal or fixed charge, and the layer was put at the interface by hand. The potentials have no explicit long-range electrostatics. PET-MAD's energies favour large dipoles more than r²SCAN's do, so it probably exaggerates differences between layers. The slab's free faces can set its gap. The melt's height is fixed by an assumed volume for each oxide, which the added thickness mostly repeats.", "note": "This is one small glass. Its step scatters from glass to glass by 0.6 to 1.2 V, depending on the layer, so only the mean of many is a prediction. A state's shares are as the DFT code divides it among the atoms, and another division would give other shares.", "zero_of_the_shifts": "The blank only adds HfO₂ to HfO₂, which should shift nothing, yet its vacuum step lies 0.26 ± 0.05 V from that of the stack with no layer, for an unknown cause. So the zero of these shifts is unsure by about that much, and those from the blank were mostly more negative than the measured ones.", "threshold_shift_of_all_cells_V": {"mean": -0.815, "standard_error": 0.072, "cells": 127, "mean_from_the_stack_with_no_layer": -0.549}, "r2SCAN": {"vacuum_step_hafnia_less_silica_eV": -1.375, "slab_gap_eV": 3.154, "highest_filled_state_shares": {"Si": 0.01, "O": 0.74, "Hf": 0.04, "Ac": 0.02, "Pb": 0.2}, "lowest_empty_state_shares": {"Si": 0.03, "O": 0.38, "Hf": 0.02, "Ac": 0.0, "Pb": 0.57}, "threshold_shift_V": -0.133, "largest_force_left_eV_per_angstrom": 0.092, "dopants": {"Ac": {"effective_coordination_number": 6.35, "oxygen_bond_angstrom": 2.559, "share_of_its_oxygens_on_Si": 0.53, "share_of_its_oxygens_on_Hf": 0.6}, "Pb": {"effective_coordination_number": 2.94, "oxygen_bond_angstrom": 2.275, "share_of_its_oxygens_on_Si": 0.5, "share_of_its_oxygens_on_Hf": 0.5}}, "Si_O_Si_bridges": 40, "oxygens_on_one_Si": 16, "O_O_bonds": 0}, "structure_from_the_learned_potentials": {"cell_angstrom": [10.5, 10.5, 30.0], "elements": "Si O O O O O O Si O Si O O Si O Si Si O O O O O O O Si O Si Si Si O Si O O Si O Si O O O Si Si O O O O O O Si Si O O O O O O Si Si O O O O O Si Si O O O O Si O Si O Si O Hf Hf O Hf Hf Hf O O Hf Hf O O Hf Hf O Hf O O O O O O O Hf O Hf Hf O O O Hf O O O O O O Hf O O Hf O O O Hf O O O Hf O O O Hf O Hf O O O O O O O Hf Hf O Hf Hf O O O O Ac O O Ac Ac Pb O O O Ac O Ac O O O Pb O Ac O", "tags": "0001010101010001011001101010100111000001011010011110001100101100101111101222212122212212112121222111122122112211111112222221122111212121122121111111111111111111111", "positions_angstrom": [[4.192, 7.309, 6.328], [10.113, 2.678, 7.004], [5.676, 0.878, 5.206], [2.618, 5.75, 10.858], [7.445, 2.252, 6.711], [2.15, 8.346, 10.262], [2.158, 2.069, 6.482], [5.183, 9.089, 11.847], [2.629, 6.923, 6.1], [2.232, 10.159, 17.492], [1.363, 6.406, 8.428], [2.86, 3.194, 16.358], [7.486, 5.762, 8.662], [6.693, 7.176, 8.549], [5.198, 10.013, 6.025], [8.599, 0.292, 9.815], [8.448, 8.192, 6.461], [7.402, 5.082, 10.151], [4.459, 2.765, 18.487], [10.499, 6.681, 6.061], [5.989, 3.708, 5.338], [5.125, 4.829, 11.704], [10.383, 1.006, 12.985], [3.377, 1.341, 7.278], [2.55, 10.116, 19.099], [1.363, 6.176, 6.801], [10.484, 1.721, 11.546], [5.959, 2.256, 6.088], [6.456, 1.371, 13.218], [1.162, 3.162, 7.164], [6.44, 9.789, 7.046], [7.579, 4.196, 12.582], [1.605, 6.885, 9.983], [10.044, 0.442, 10.566], [8.837, 1.728, 7.308], [5.156, 6.067, 5.968], [8.263, 9.516, 8.864], [6.666, 4.734, 7.708], [5.213, 7.354, 9.166], [3.222, 3.613, 17.871], [4.788, 8.552, 5.422], [3.628, 3.33, 10.233], [4.734, 5.793, 9.432], [4.737, 2.256, 7.188], [7.55, 0.383, 11.048], [1.644, 3.34, 8.719], [6.424, 5.077, 6.114], [6.261, 1.229, 11.638], [6.281, 2.66, 10.863], [0.186, 6.722, 10.772], [9.672, 5.697, 12.838], [8.926, 6.031, 7.979], [8.643, 1.626, 8.916], [3.774, 10.405, 6.694], [3.963, 4.899, 10.51], [9.214, 4.146, 12.763], [4.245, 7.67, 7.925], [7.83, 5.786, 5.613], [5.183, 8.3, 10.428], [1.404, 4.589, 6.477], [1.403, 7.265, 13.124], [10.453, 7.032, 12.363], [8.938, 6.659, 6.468], [8.978, 0.225, 6.696], [2.533, 0.926, 14.002], [2.813, 1.052, 8.775], [9.759, 8.458, 12.657], [2.428, 2.36, 9.718], [1.564, 1.858, 11.019], [6.616, 4.204, 11.288], [9.787, 3.184, 11.52], [8.029, 9.513, 7.254], [1.367, 8.872, 17.022], [9.59, 1.401, 24.368], [4.342, 9.234, 23.267], [0.843, 7.795, 24.791], [6.09, 1.399, 24.368], [7.662, 1.321, 17.144], [9.59, 6.65, 24.366], [4.351, 9.304, 21.13], [2.592, 8.118, 22.974], [7.839, 9.237, 23.27], [2.591, 6.647, 24.364], [7.442, 4.161, 21.119], [0.837, 5.354, 24.733], [0.841, 3.984, 23.265], [10.161, 6.28, 20.848], [7.836, 5.357, 24.74], [2.894, 8.31, 20.13], [9.782, 8.484, 19.244], [7.842, 2.549, 24.794], [3.47, 5.24, 18.171], [6.091, 2.87, 22.978], [1.546, 6.788, 20.201], [7.842, 7.798, 24.794], [4.34, 7.795, 24.792], [7.839, 3.987, 23.268], [8.667, 8.179, 16.863], [5.145, 6.465, 18.014], [6.092, 10.062, 20.4], [9.634, 5.611, 19.073], [2.591, 2.867, 22.973], [4.338, 2.546, 24.792], [6.352, 6.127, 20.893], [7.836, 0.108, 24.742], [9.579, 0.148, 22.783], [6.339, 10.452, 15.77], [8.2, 6.842, 20.8], [0.843, 2.546, 24.792], [2.586, 0.143, 22.782], [2.724, 5.101, 20.406], [0.987, 9.198, 21.172], [4.149, 3.825, 21.141], [9.985, 9.544, 17.39], [2.037, 3.48, 19.053], [4.15, 6.619, 20.611], [6.53, 2.613, 16.131], [0.841, 9.234, 23.266], [9.589, 8.122, 22.978], [6.086, 0.147, 22.782], [0.837, 0.105, 24.735], [4.34, 3.985, 23.265], [2.587, 5.393, 22.781], [5.299, 1.321, 20.594], [3.986, 8.178, 18.42], [6.091, 6.647, 24.367], [6.085, 5.396, 22.78], [5.977, 3.103, 19.962], [7.113, 5.886, 17.436], [9.156, 0.284, 15.934], [4.341, 0.104, 24.738], [7.435, 2.375, 18.898], [6.092, 8.12, 22.979], [0.337, 1.394, 20.565], [9.578, 5.397, 22.781], [5.28, 9.322, 17.036], [9.817, 10.176, 20.544], [9.59, 2.871, 22.978], [2.591, 1.398, 24.365], [8.278, 7.103, 18.5], [4.34, 5.353, 24.737], [6.363, 10.336, 18.417], [7.892, 9.662, 21.127], [0.781, 4.493, 21.124], [8.148, 9.949, 13.801], [9.639, 3.487, 14.138], [6.455, 8.805, 12.732], [1.75, 9.746, 12.202], [2.757, 1.486, 20.623], [7.855, 4.398, 15.774], [4.977, 0.205, 11.429], [9.176, 2.816, 16.911], [5.299, 7.511, 16.29], [0.676, 2.014, 15.253], [5.838, 5.035, 19.363], [9.819, 3.087, 19.225], [6.396, 7.68, 19.259], [3.628, 10.415, 16.66], [1.127, 0.829, 17.322], [3.427, 6.606, 13.491], [9.191, 0.431, 18.667], [4.587, 1.622, 14.953], [3.86, 8.634, 12.7]]}, "structure_after_r2SCAN": {"cell_angstrom": [10.5, 10.5, 30.0], "elements": "Si O O O O O O Si O Si O O Si O Si Si O O O O O O O Si O Si Si Si O Si O O Si O Si O O O Si Si O O O O O O Si Si O O O O O O Si Si O O O O O Si Si O O O O Si O Si O Si O Hf Hf O Hf Hf Hf O O Hf Hf O O Hf Hf O Hf O O O O O O O Hf O Hf Hf O O O Hf O O O O O O Hf O O Hf O O O Hf O O O Hf O O O Hf O Hf O O O O O O O Hf Hf O Hf Hf O O O O Ac O O Ac Ac Pb O O O Ac O Ac O O O Pb O Ac O", "tags": "0001010101010001011001101010100111000001011010011110001100101100101111101222212122212212112121222111122122112211111112222221122111212121122121111111111111111111111", "positions_angstrom": [[4.192, 7.309, 6.328], [10.113, 2.678, 7.004], [5.676, 0.878, 5.206], [2.658, 5.578, 10.782], [7.445, 2.252, 6.711], [2.269, 8.192, 10.279], [2.158, 2.069, 6.482], [5.334, 9.008, 11.854], [2.629, 6.923, 6.1], [2.48, 9.53, 17.383], [1.363, 6.406, 8.428], [3.122, 2.653, 16.354], [7.486, 5.762, 8.662], [6.693, 7.176, 8.549], [5.198, 10.013, 6.025], [8.686, 0.28, 9.799], [8.448, 8.192, 6.461], [7.447, 5.048, 10.135], [4.696, 2.107, 18.504], [10.499, 6.681, 6.061], [5.989, 3.708, 5.338], [5.205, 4.766, 11.685], [10.498, 0.834, 12.922], [3.377, 1.341, 7.278], [2.777, 9.435, 19.0], [1.363, 6.176, 6.801], [10.591, 1.618, 11.524], [5.959, 2.256, 6.088], [6.687, 1.282, 13.289], [1.162, 3.162, 7.164], [6.44, 9.789, 7.046], [7.704, 4.202, 12.584], [1.681, 6.754, 9.998], [10.177, 0.405, 10.452], [8.837, 1.728, 7.308], [5.156, 6.067, 5.968], [8.263, 9.516, 8.864], [6.666, 4.734, 7.708], [5.213, 7.354, 9.166], [3.497, 3.0, 17.876], [4.788, 8.552, 5.422], [3.745, 3.264, 10.15], [4.789, 5.787, 9.433], [4.737, 2.256, 7.188], [7.712, 0.354, 11.083], [1.644, 3.34, 8.719], [6.424, 5.077, 6.114], [6.434, 1.175, 11.719], [6.401, 2.603, 10.938], [0.298, 6.542, 10.83], [9.922, 5.489, 12.961], [8.926, 6.031, 7.979], [8.643, 1.626, 8.916], [3.774, 10.405, 6.694], [4.049, 4.831, 10.479], [9.328, 3.992, 12.811], [4.245, 7.67, 7.925], [7.83, 5.786, 5.613], [5.182, 8.335, 10.39], [1.404, 4.589, 6.477], [1.676, 7.019, 13.127], [10.697, 6.806, 12.438], [8.938, 6.659, 6.468], [8.978, 0.225, 6.696], [2.602, 0.574, 14.052], [2.813, 1.052, 8.775], [10.042, 8.254, 12.734], [2.465, 2.364, 9.71], [1.664, 1.858, 11.042], [6.72, 4.166, 11.305], [9.839, 3.054, 11.53], [8.029, 9.513, 7.254], [1.611, 8.246, 16.904], [9.916, 0.731, 24.339], [4.668, 8.564, 23.238], [1.169, 7.125, 24.762], [6.417, 0.729, 24.339], [7.886, 0.688, 17.144], [9.916, 5.98, 24.338], [4.646, 8.653, 21.099], [2.918, 7.448, 22.945], [8.166, 8.567, 23.241], [2.917, 5.977, 24.335], [7.766, 3.474, 21.092], [1.163, 4.684, 24.704], [1.167, 3.314, 23.236], [10.505, 5.652, 20.798], [8.162, 4.687, 24.711], [3.205, 7.681, 20.073], [10.143, 7.847, 19.209], [8.168, 1.879, 24.765], [3.791, 4.612, 18.177], [6.417, 2.2, 22.95], [1.893, 6.133, 20.144], [8.168, 7.128, 24.766], [4.666, 7.125, 24.764], [8.165, 3.317, 23.239], [8.875, 7.632, 16.896], [5.441, 5.86, 18.044], [6.404, 9.33, 20.302], [9.962, 5.003, 19.042], [2.917, 2.197, 22.944], [4.665, 1.876, 24.764], [6.69, 5.446, 20.867], [8.162, -0.562, 24.714], [9.905, -0.522, 22.754], [6.6, 9.855, 15.669], [8.537, 6.178, 20.808], [1.169, 1.876, 24.763], [2.912, -0.527, 22.753], [3.039, 4.45, 20.387], [1.316, 8.534, 21.149], [4.473, 3.169, 21.127], [10.247, 8.964, 17.312], [2.307, 2.872, 19.04], [4.48, 5.966, 20.541], [6.657, 1.964, 16.284], [1.167, 8.564, 23.237], [9.915, 7.452, 22.95], [6.412, -0.524, 22.754], [1.163, -0.566, 24.706], [4.667, 3.314, 23.237], [2.913, 4.723, 22.752], [5.611, 0.6, 20.517], [4.367, 7.6, 18.413], [6.417, 5.977, 24.338], [6.411, 4.726, 22.752], [6.251, 2.42, 19.95], [7.403, 5.341, 17.458], [9.41, -0.252, 15.917], [4.667, -0.566, 24.709], [7.709, 1.652, 18.942], [6.418, 7.45, 22.95], [0.641, 0.736, 20.559], [9.904, 4.727, 22.753], [5.57, 8.684, 16.891], [10.137, 9.515, 20.499], [9.916, 2.201, 22.95], [2.917, 0.728, 24.336], [8.594, 6.514, 18.511], [4.666, 4.683, 24.708], [6.65, 9.643, 18.321], [8.2, 9.021, 21.086], [1.097, 3.868, 21.114], [8.365, 9.732, 13.704], [9.7, 3.224, 14.155], [6.669, 8.602, 12.58], [1.856, 9.564, 12.239], [3.07, 0.812, 20.563], [7.907, 3.779, 15.768], [5.148, 0.151, 11.536], [9.328, 2.266, 16.904], [5.502, 6.829, 16.245], [0.814, 1.672, 15.295], [6.164, 4.363, 19.333], [10.048, 2.446, 19.258], [6.717, 7.051, 19.34], [3.888, 9.732, 16.563], [1.419, 0.237, 17.225], [3.732, 6.528, 13.628], [9.485, -0.211, 18.651], [4.746, 1.097, 14.974], [4.072, 8.56, 12.794]]}, "run_times": ["melt and quench of 2 cells with the learned potential PET-MAD, 64 runs (163 atoms): 2,033 to 6,212 s each on 4 vCPUs (AMD EPYC, Intel Xeon).", "r²SCAN relaxation, 128 runs (163 atoms): 341 to 1,994 s each on 16 vCPUs (AMD EPYC, Intel Xeon).", "HSE06 single point, 4 runs (163 atoms): 802 to 1,280 s each on 16 vCPUs (AMD EPYC, Intel Xeon)."]}